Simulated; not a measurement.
{"formula": "La4CoCl5", "space_group": "C2/m", "property": "band gap under pressure", "method": {"name": "r²SCAN+rVV10, from cells of slightly less and more volume with the shape and atoms relaxed, at 0 K", "program": "dft", "known_error": "In our tests of r²SCAN on nine mostly stiff crystals without moments, the gap's dE/d ln V was on average 1.0 eV from the measured one and its dE/dP 7 meV per GPa, though a soft crystal's error per GPa can be many times that."}, "caution": "The crystal's structure or ground state is in some doubt; see the notes after the results.", "values": {"gap_slope_with_pressure_meV_per_GPa": -47.5, "gap_slope_with_log_volume_eV": 1.22, "least_direct_gap_slope_with_log_volume_eV": 1.75, "hydrostatic_bulk_modulus_GPa": 25.7}, "structure": {"cell": {"a": 17.016, "b": 4.635, "c": 7.814, "beta": 123.44}, "sites": [["La", "4i", 0.147, 0, 0.0419], ["La", "4i", 0.4358, 0, 0.6834], ["Co", "2a", 0, 0, 0], ["Cl", "2c", 0, 0, 0.5], ["Cl", "4i", 0.2609, 0, 0.6676], ["Cl", "4i", 0.3597, 0, 0.1963]], "relaxed_in": "r²SCAN+rVV10", "starting_structure": "a calculated one from the Alexandria database"}, "ground_state": {"method": "r²SCAN+rVV10", "program": "dft", "energy_above_hull_meV_per_atom": 22, "band_gap_eV": 0.18, "magnetic_order": "none"}, "notes_on_the_results": {"notes": ["With 1% less and more volume (steps of 0.01 in ln V), and the shape and atoms relaxed, the pressure changes by +0.28 and −0.24 GPa, which is a bulk modulus of 25.7 GPa. Each 1% of volume changes a by 0.18%, b by 0.02% and c by 0.26%, and the angles too.", "The r²SCAN+rVV10 gap changes by −12 meV when squeezed and by +12 meV when stretched, so dE/d ln V is 1.22 eV and dE/dP is −47.5 meV per GPa.", "The least direct gap changes by −18 meV when squeezed and by +17 meV when stretched, so its dE/d ln V is 1.75 eV and its dE/dP is −68.2 meV per GPa.", "The remaining notes are on the crystal's structure and ground state.", "The crystal's relaxation moved far from the starting structure.", "In r²SCAN+rVV10, a gap as narrow as this crystal's is often half the real one, or less."]}, "run_times": {"this_property": ["r²SCAN+rVV10 relaxation in a fixed cell, 7 runs (10 atoms, 160 k-points): from 15 s (3 steps) to 33 s (5 steps) on 16 vCPUs (Intel Xeon), summing to 2.7 min.", "r²SCAN+rVV10 single point with band energies, 3 runs (10 atoms, 96 k-points, bands at 158 k-points): 14 to 17 s each on 16 vCPUs (Intel Xeon), summing to 47 s.", "Together these used 55 vCPU-minutes."]}}